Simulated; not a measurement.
{"formula": "NiPdUO6", "space_group": "P4_2nm", "property": "effective masses", "method": {"name": "r²SCAN+U without spin–orbit coupling or phonons, as the bare bands' conductivity masses, averaged over each edge's carriers at 300 K", "program": "The DFT code and BoltzTraP2 26.3.1"}, "notes": ["A carrier's mass is the harmonic mean over directions.", "The distance to the next band is the least at one k-point, among the states within 0.1 eV of the edge.", "The masses are averaged over magnetic domains.", "The moments are held in their order, which a real crystal may have lost at 300 K. Another order, even of nearly the same energy, can halve or double a heavy mass.", "These masses can depend strongly on the U, and with the same U two codes differed by a quarter in one of our tests. Real carriers in such a crystal may hop as small polarons, which are left out.", "In reality an actinide's 5f bands are much changed by spin–orbit coupling and by correlation, which are left out, so the figures for any edge that is made of them are only a rough guide.", "The remaining notes are on the crystal's structure and ground state.", "In our tests on oxides of divalent Mn or Ni, the gap in r²SCAN with a U was mostly too narrow, by up to 1.8 eV.", "r²SCAN+U can choose the wrong magnetic order, or give one to a crystal that really has none."], "caution": "Some of these results are doubtful; see the notes after them.", "structure": {"cell": {"a": 4.744, "c": 9.408}, "sites": [["Ni", "2a", 0, 0, 0], ["Pd", "2a", 0, 0, 0.3345], ["U", "2a", 0, 0, 0.6688], ["O", "4c", 0.1871, 0.1871, 0.1709], ["O", "4c", 0.1947, 0.1947, 0.4985], ["O", "4c", 0.2016, 0.2016, 0.8351]], "relaxed_in": "r²SCAN+U (U = 2.4 eV on Ni and 1 eV on uranium)", "starting_structure": "a calculated one from the Alexandria database"}, "values": {"electron_mass_mₑ": 4.8, "electron_masses_by_direction_mₑ": {"in the ab plane": 3.3, "along c": 30}, "electron_density_of_states_mass_mₑ": 5.1, "effective_density_of_conduction_states_at_300_K_per_cm3": 2.9e+20, "distance_to_the_next_conduction_band_of_its_spin_eV": 0.0, "hole_mass_mₑ": 15, "hole_masses_by_direction_mₑ": {"in the ab plane": 12, "along c": 31}, "hole_density_of_states_mass_mₑ": 17, "effective_density_of_valence_states_at_300_K_per_cm3": 1.7e+21, "distance_to_the_next_valence_band_of_its_spin_eV": 0.0}, "ground_state": {"method": "r²SCAN+U", "program": "dft", "energy_above_hull_meV_per_atom": 20, "magnetic_order": "antiferromagnetic"}, "notes_on_the_results": {"notes": ["The gap of these bands, 1.37 eV, is well under HSE06's, 2.37, but HSE06 can overstate the gaps of such compounds, so either may be the nearer.", "The magnetic cell is twice as large as the crystal's primitive cell. That folds the bands, so the next band can be the same one, brought from another wavevector."], "on_the_method": {"known_error": "We have no test on magnets or on bands as narrow as its electrons' and holes', whose masses depend strongly on the functional and the U, and whose real carriers often hop as small polarons."}}, "run_times": {"this_property": ["r²SCAN+U single point with band energies, 8 runs (36 atoms, 96 k-points, spin-polarised): from 2.4 min (bands at 1 k-point) to 20 min (bands at 262 k-points) on 16 vCPUs (Intel Xeon), summing to 91 min.", "BoltzTraP2, band interpolation and Boltzmann transport (36 atoms, 26 bands, 516 irreducible k-points): 8 s on 4 vCPUs (AMD EPYC).", "Together these used 24 vCPU-hours."]}}